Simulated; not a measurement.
{"material": "amorphous SiO₂/largely crystalline HfO₂ with an oxide layer of 50% Al and 50% Tm", "family": "dipole layers between amorphous silica and largely crystalline hafnia", "design": {"dopant": "Tm", "codopant": "Al", "share": 50}, "added_cations_1e14_per_cm2": {"Al": 3.63, "Tm": 3.63}, "method": "Learned potentials made this structure. NEP89 quenched the two films, and PET-MAD relaxed them, and then, with every mass set to 25 u, melted the middle of the stack at 5000 K, held it at 3200 K for 4.5 ps, cooled it to 1400 K in 9 ps and then to 100 K, and relaxed it. r²SCAN in our DFT code at 500 eV (PAW, Γ point, dipole correction) then relaxed it for up to 12 steps, towards 0.12 eV/Å. Atoms tagged 0 stayed where the potentials put them, and those tagged 2 moved as one body. The undoped stacks' and crystalline oxides' values were calculated beforehand in our DFT code, with the same PAW files. A threshold shift is the vacuum step of a blank, which is the same stack with a layer of HfO₂, less this stack's. The learned potential is poor for open 4f shells, so it melted Lu in place of Tm, and only the DFT relaxation tells the two apart. There Tm is trivalent, with its 4f electrons held in the core, so their levels are left out of the gap.", "check_against_measurements": "This method missed its check: for six elements, differences between mean shifts were 0.32 V off, where 0.25 was allowed and predicting no change gives 0.44. That supports a large change's direction, and not its size. The other quantities are unchecked. Measured with Al alone, in other stacks: +40 mV for each 10¹⁴/cm² (Suarez-Segovia et al., IEEE Electron Device Letters), and +0.12 V for 0.56 nm of its oxide (Zheng et al., IEEE Transactions on Electron Devices, 2022). No measured shift was compared for Tm.", "limits": "There is no silicon channel, gate metal or fixed charge, and the layer was put at the interface by hand. The potentials have no explicit long-range electrostatics. PET-MAD's energies favour large dipoles more than r²SCAN's do, so it probably exaggerates differences between layers. The slab's free faces can set its gap. The melt's height is fixed by an assumed volume for each oxide, which the added thickness mostly repeats.", "note": "This is one small glass. Its step scatters from glass to glass by 0.6 to 1.2 V, depending on the layer, so only the mean of many is a prediction. A state's shares are as our DFT code divides it among the atoms, and another division would give other shares.", "caution": "Some of these results are doubtful; see the notes after them.", "zero_of_the_shifts": "The blank only adds HfO₂ to HfO₂, which should shift nothing, yet its vacuum step lies 0.26 ± 0.05 V from that of the stack with no layer, for an unknown cause. So the zero of these shifts is unsure by about that much, and those from the blank were mostly more negative than the measured ones. This layer's mean shift is negative from the blank and positive from the stack with no layer, so the calculation doesn't show which way it moves a threshold.", "threshold_shift_of_all_cells_V": {"mean": -0.088, "standard_error": 0.086, "cells": 127, "mean_from_the_stack_with_no_layer": 0.173}, "r2SCAN": {"vacuum_step_hafnia_less_silica_eV": -0.288, "slab_gap_eV": 3.903, "highest_filled_state_shares": {"Si": 0.0, "O": 0.94, "Hf": 0.06, "Al": 0.0, "Tm": 0.0}, "lowest_empty_state_shares": {"Si": 0.17, "O": 0.62, "Hf": 0.14, "Al": 0.04, "Tm": 0.03}, "threshold_shift_V": -0.953, "largest_force_left_eV_per_angstrom": 0.095, "dopants": {"Al": {"effective_coordination_number": 3.91, "oxygen_bond_angstrom": 1.766, "share_of_its_oxygens_on_Si": 0.67, "share_of_its_oxygens_on_Hf": 0.33}, "Tm": {"effective_coordination_number": 6.02, "oxygen_bond_angstrom": 2.278, "share_of_its_oxygens_on_Si": 0.54, "share_of_its_oxygens_on_Hf": 0.58}}, "Si_O_Si_bridges": 37, "oxygens_on_one_Si": 22, "O_O_bonds": 0}, "structure_from_the_learned_potentials": {"cell_angstrom": [10.5, 10.5, 29.0], "elements": "Si Si O O O O Si Si O Si Si Si O O Si O O O O O Si Si Si O Si Si O O Si Si O Si O O O O O Si Si O O O O O O O O O O O Si O Si O O O Si O O O Si O O O O O O O O Si Si O O O O O Hf Hf Hf O O O Hf O O O O O Hf O Hf O Hf O O O O Hf O O Hf O Hf Hf Hf O O Hf Hf O Hf O O O O O Hf O O O O O Hf Hf Hf O Hf O Hf O O O O O O Hf O O O O O Hf O Hf Al Al Tm Tm O O O O Tm O O Al O O Tm O O O O Al", "tags": "11101110100010000010101010011111000100001110011001001010010111100110010111211111121212222121212112221222111211222212111221212112221111222222112111111111111111111111", "positions_angstrom": [[9.964, 6.975, 16.196], [8.189, 0.974, 9.322], [1.742, 6.056, 10.053], [2.651, 1.291, 7.353], [1.188, 9.625, 14.706], [9.763, 7.89, 14.885], [5.216, 9.993, 13.628], [8.625, 1.405, 6.244], [9.416, 7.745, 17.593], [2.862, 2.906, 7.284], [1.826, 6.92, 8.636], [10.411, 3.842, 6.194], [2.993, 5.6, 12.828], [6.499, 3.457, 7.517], [7.624, 4.631, 7.561], [4.256, 3.054, 6.362], [7.015, 5.874, 6.737], [8.949, 10.359, 5.821], [5.778, 9.388, 12.224], [7.37, 8.236, 5.695], [0.248, 8.631, 13.749], [3.783, 0.12, 7.391], [3.541, 3.458, 10.314], [3.461, 9.398, 6.36], [5.548, 8.107, 11.276], [7.291, 8.768, 8.902], [8.755, 1.414, 7.887], [5.164, 2.883, 15.371], [4.533, 5.421, 12.281], [8.165, 3.859, 10.298], [5.272, 4.326, 13.267], [9.472, 4.116, 16.435], [2.096, 7.242, 5.49], [6.136, 8.044, 8.012], [7.091, 1.838, 5.758], [10.05, 3.835, 14.912], [9.135, 4.276, 7.107], [0.604, 6.722, 5.978], [6.324, 7.329, 6.548], [3.176, 3.6, 8.742], [0.462, 1.864, 12.067], [0.98, 7.48, 12.86], [7.489, 2.315, 10.026], [7.843, 4.937, 9.125], [9.776, 2.42, 5.612], [6.899, 8.058, 10.336], [1.683, 8.44, 9.311], [1.421, 3.504, 6.777], [3.222, 7.095, 7.813], [7.476, 4.197, 11.673], [3.409, 7.758, 6.335], [8.639, 8.682, 7.942], [6.029, 4.076, 14.737], [4.869, 7.239, 5.826], [4.03, 8.248, 10.665], [10.0, 7.893, 5.713], [8.78, 8.806, 6.294], [9.949, 9.636, 12.795], [7.026, 10.352, 9.15], [4.37, 4.753, 10.792], [0.482, 3.382, 11.398], [4.244, 2.222, 11.19], [2.052, 3.193, 10.945], [5.224, 0.85, 7.166], [3.758, 9.966, 8.852], [0.59, 4.674, 12.382], [0.583, 0.315, 17.654], [0.204, 5.249, 5.357], [0.657, 6.54, 7.595], [2.904, 9.256, 10.008], [5.748, 2.313, 6.645], [9.324, 0.391, 10.264], [6.898, 9.672, 16.421], [6.001, 2.759, 20.057], [7.85, 2.492, 23.638], [9.798, 3.592, 10.338], [7.705, 9.244, 18.26], [4.734, 4.469, 19.636], [4.846, 7.878, 19.403], [1.871, 2.183, 14.244], [5.017, 8.813, 14.696], [2.6, 5.997, 23.631], [7.008, 5.61, 17.534], [10.292, 2.495, 23.58], [0.858, 6.148, 16.057], [7.852, 5.991, 23.632], [2.593, 9.496, 23.635], [10.246, 7.748, 21.624], [8.996, 7.744, 23.21], [6.118, 6.046, 19.864], [6.41, 9.492, 22.11], [0.815, 2.425, 19.93], [8.997, 0.741, 23.212], [0.615, 5.875, 19.73], [7.523, 4.238, 21.821], [4.145, 8.725, 17.457], [2.875, 0.932, 16.822], [3.744, 0.743, 23.21], [4.996, 0.742, 21.626], [7.525, 0.74, 21.824], [4.003, 2.604, 17.013], [4.996, 7.741, 21.623], [3.744, 7.745, 23.207], [3.746, 4.244, 23.212], [10.078, 0.733, 19.432], [6.412, 9.19, 19.729], [8.866, 5.679, 16.34], [1.16, 5.997, 22.104], [2.622, 1.331, 12.307], [5.732, 4.141, 17.879], [6.41, 5.991, 22.109], [7.524, 7.743, 21.822], [4.996, 4.242, 21.627], [10.247, 0.743, 21.624], [1.056, 9.644, 19.943], [10.293, 5.996, 23.577], [0.096, 7.895, 19.401], [8.24, 0.706, 18.103], [5.77, 1.578, 17.505], [2.274, 7.747, 21.816], [2.275, 0.746, 21.819], [1.586, 7.91, 18.077], [6.409, 2.489, 22.11], [7.238, 2.566, 18.59], [1.157, 9.496, 22.105], [8.834, 2.363, 19.833], [2.5, 9.702, 18.256], [10.288, 9.496, 23.58], [1.161, 2.495, 22.107], [2.599, 2.496, 23.636], [3.67, 6.166, 19.067], [3.248, 3.527, 18.67], [8.26, 4.66, 18.825], [8.162, 3.196, 16.72], [5.035, 9.492, 23.578], [8.997, 4.24, 23.208], [5.041, 2.492, 23.584], [5.042, 5.996, 23.583], [7.845, 9.492, 23.643], [2.275, 4.245, 21.821], [3.576, 9.32, 19.823], [10.043, 3.993, 19.597], [10.247, 4.241, 21.622], [1.017, 0.821, 15.65], [1.542, 6.179, 11.83], [9.665, 0.578, 11.929], [1.681, 4.438, 14.521], [2.077, 5.441, 17.831], [7.362, 3.209, 14.256], [8.536, 1.718, 12.647], [6.257, 0.703, 13.939], [6.355, 7.511, 17.567], [7.111, 1.193, 15.851], [3.808, 0.264, 13.366], [0.14, 3.983, 17.559], [5.474, 8.641, 16.338], [9.544, 1.274, 15.224], [9.154, 9.33, 19.633], [6.518, 2.394, 12.263], [2.314, 10.35, 11.054], [6.3, 5.379, 15.604], [5.441, 6.732, 12.145], [2.887, 4.221, 16.189], [9.039, 2.558, 14.113]]}, "structure_after_r2SCAN": {"cell_angstrom": [10.5, 10.5, 29.0], "elements": "Si Si O O O O Si Si O Si Si Si O O Si O O O O O Si Si Si O Si Si O O Si Si O Si O O O O O Si Si O O O O O O O O O O O Si O Si O O O Si O O O Si O O O O O O O O Si Si O O O O O Hf Hf Hf O O O Hf O O O O O Hf O Hf O Hf O O O O Hf O O Hf O Hf Hf Hf O O Hf Hf O Hf O O O O O Hf O O O O O Hf Hf Hf O Hf O Hf O O O O O O Hf O O O O O Hf O Hf Al Al Tm Tm O O O O Tm O O Al O O Tm O O O O Al", "tags": "11101110100010000010101010011111000100001110011001001010010111100110010111211111121212222121212112221222111211222212111221212112221111222222112111111111111111111111", "positions_angstrom": [[10.025, 7.024, 16.052], [8.197, 0.967, 9.316], [1.766, 6.031, 10.013], [2.651, 1.291, 7.353], [1.271, 9.69, 14.566], [9.817, 7.957, 14.76], [5.264, 10.049, 13.513], [8.625, 1.405, 6.244], [9.5, 7.785, 17.446], [2.862, 2.906, 7.284], [1.826, 6.92, 8.636], [10.411, 3.842, 6.194], [3.04, 5.615, 12.738], [6.499, 3.457, 7.517], [7.624, 4.631, 7.561], [4.256, 3.054, 6.362], [7.015, 5.874, 6.737], [8.949, 10.359, 5.821], [5.766, 9.468, 12.076], [7.37, 8.236, 5.695], [0.322, 8.678, 13.647], [3.783, 0.12, 7.391], [3.604, 3.485, 10.291], [3.461, 9.398, 6.36], [5.556, 8.124, 11.227], [7.291, 8.768, 8.902], [8.755, 1.414, 7.887], [5.29, 2.929, 15.259], [4.586, 5.454, 12.213], [8.232, 3.86, 10.272], [5.329, 4.356, 13.173], [9.534, 4.181, 16.289], [2.096, 7.242, 5.49], [6.136, 8.044, 8.012], [7.091, 1.838, 5.758], [10.117, 3.891, 14.775], [9.135, 4.276, 7.107], [0.604, 6.722, 5.978], [6.324, 7.329, 6.548], [3.176, 3.6, 8.742], [0.504, 1.893, 11.975], [1.065, 7.516, 12.784], [7.525, 2.327, 9.996], [7.843, 4.937, 9.125], [9.776, 2.42, 5.612], [6.928, 8.039, 10.318], [1.677, 8.436, 9.306], [1.421, 3.504, 6.777], [3.222, 7.095, 7.813], [7.578, 4.206, 11.651], [3.409, 7.758, 6.335], [8.639, 8.682, 7.942], [6.127, 4.143, 14.627], [4.869, 7.239, 5.826], [4.028, 8.212, 10.623], [10.0, 7.893, 5.713], [8.78, 8.806, 6.294], [9.998, 9.645, 12.684], [7.026, 10.352, 9.15], [4.44, 4.79, 10.721], [0.535, 3.414, 11.329], [4.307, 2.243, 11.13], [2.128, 3.24, 10.955], [5.224, 0.85, 7.166], [3.758, 9.966, 8.852], [0.61, 4.716, 12.296], [0.643, 0.394, 17.479], [0.204, 5.249, 5.357], [0.657, 6.54, 7.595], [2.905, 9.249, 10.005], [5.748, 2.313, 6.645], [9.355, 0.377, 10.21], [6.984, 9.752, 16.256], [6.071, 2.866, 19.891], [7.931, 2.598, 23.454], [9.868, 3.602, 10.239], [7.781, 9.338, 18.106], [4.812, 4.572, 19.469], [4.928, 7.992, 19.229], [1.947, 2.265, 14.119], [5.11, 8.839, 14.546], [2.681, 6.103, 23.447], [7.076, 5.708, 17.422], [10.373, 2.601, 23.396], [0.929, 6.215, 15.9], [7.933, 6.097, 23.448], [2.674, 9.602, 23.451], [10.326, 7.854, 21.44], [9.077, 7.85, 23.026], [6.225, 6.138, 19.655], [6.49, 9.598, 21.926], [0.895, 2.517, 19.737], [9.078, 0.847, 23.028], [0.713, 5.961, 19.54], [7.604, 4.345, 21.637], [4.228, 8.822, 17.288], [2.945, 1.042, 16.68], [3.825, 0.85, 23.026], [5.077, 0.848, 21.442], [7.606, 0.846, 21.64], [4.088, 2.697, 16.892], [5.077, 7.848, 21.439], [3.825, 7.851, 23.023], [3.827, 4.35, 23.028], [10.149, 0.827, 19.261], [6.493, 9.3, 19.57], [8.932, 5.739, 16.172], [1.241, 6.103, 21.92], [2.666, 1.376, 12.258], [5.811, 4.217, 17.72], [6.491, 6.097, 21.925], [7.605, 7.85, 21.638], [5.077, 4.349, 21.443], [10.328, 0.85, 21.44], [1.141, 9.747, 19.756], [10.374, 6.102, 23.393], [0.19, 7.992, 19.23], [8.312, 0.79, 17.947], [5.832, 1.643, 17.382], [2.355, 7.854, 21.632], [2.356, 0.853, 21.635], [1.676, 7.992, 17.903], [6.49, 2.596, 21.926], [7.311, 2.644, 18.443], [1.238, 9.603, 21.921], [8.914, 2.46, 19.671], [2.594, 9.796, 18.089], [10.369, 9.603, 23.396], [1.242, 2.602, 21.923], [2.68, 2.602, 23.452], [3.766, 6.283, 18.914], [3.316, 3.643, 18.523], [8.358, 4.746, 18.641], [8.242, 3.246, 16.57], [5.116, 9.598, 23.394], [9.078, 4.347, 23.024], [5.122, 2.598, 23.4], [5.123, 6.102, 23.399], [7.926, 9.599, 23.459], [2.356, 4.352, 21.637], [3.657, 9.425, 19.655], [10.129, 4.078, 19.426], [10.328, 4.348, 21.438], [1.086, 0.888, 15.52], [1.578, 6.202, 11.771], [9.721, 0.601, 11.863], [1.743, 4.529, 14.429], [2.169, 5.559, 17.686], [7.446, 3.267, 14.134], [8.588, 1.741, 12.551], [6.324, 0.744, 13.8], [6.436, 7.616, 17.419], [7.179, 1.278, 15.716], [3.857, 0.331, 13.321], [0.225, 4.057, 17.385], [5.571, 8.714, 16.189], [9.638, 1.336, 15.074], [9.242, 9.412, 19.453], [6.548, 2.405, 12.207], [2.333, 10.356, 11.039], [6.379, 5.458, 15.474], [5.481, 6.774, 12.129], [3.013, 4.327, 16.039], [9.119, 2.617, 13.978]]}, "notes_on_the_results": {"known_limit": "Where our DFT code holds a lanthanide's 4f shell in the core, it uses pslibrary's PAW files with an added f projector. That projector was set by agreement with VASP, so a repeat in VASP isn't wholly independent. "}, "run_times": ["melt and quench of 2 cells with the learned potential PET-MAD, 64 runs (164 atoms): 3,037 to 5,929 s each on 4 vCPUs (AMD EPYC, Intel Xeon).", "r²SCAN relaxation in our DFT code, 127 runs (164 atoms): 94 to 840 s each on 16 vCPUs (AMD EPYC, Intel Xeon).", "HSE06 single point in our DFT code, 4 runs (164 atoms): 530 to 1,198 s each on 16 vCPUs (AMD EPYC, Intel Xeon)."]}